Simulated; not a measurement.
{"formula": "Pt(SO4)2", "space_group": "P2_1/c", "property": "Bader charges", "method": {"name": "r²SCAN+rVV10, with Bader's analysis of the density", "program": "our DFT code", "known_error": "In our tests on over 100 crystals, our DFT code's and VASP's mean charges of an element differed by 0.01 e in the median, and by about 0.3 e at most, in perchlorates, where our DFT code's match a calculation with all the electrons."}, "notes": ["Sites are numbered by element in the order of the structure's list, and are given only where an element's atoms differ by 0.05 e or more.", "A Bader charge is not an oxidation state: in a salt it's usually smaller, and in an alloy it also counts how the atoms share the space.", "Our own script averages the atoms' charges, and gives any maximum of the density on a bond between two like atoms of a non-metal or metalloid to those atoms.", "The values leave out spin–orbit coupling.", "The remaining notes are on the crystal's structure and ground state.", "A real form can lie above another if it is made at high pressure or temperature. DFT can also misrank two forms, as r²SCAN puts rutile above anatase, and hcp Co above bcc.", "r²SCAN+rVV10 can choose the wrong magnetic order, or give one to a crystal that really has none."], "caution": "The crystal's structure or ground state is in some doubt; see the notes after the results.", "values": {"mean_charges_e": {"Pt": 1.5, "S": 3.98, "O": -1.18}, "charges_of_unlike_sites_e": {"O1": -1.24, "O2": -1.11, "O3": -1.12, "O4": -1.05, "O5": -1.17, "O6": -1.26, "O7": -1.29, "O8": -1.21}, "mean_basin_volumes_Å3": {"Pt": 12.9, "S": 3.7, "O": 14.9}}, "structure": {"cell": {"a": 8.933, "b": 7.949, "c": 9.212, "beta": 119.02}, "sites": [["Pt", "4e", 0.0398, 0.0533, 0.141], ["S", "4e", 0.2215, 0.2326, 0.9719], ["S", "4e", 0.2738, 0.7302, 0.6349], ["O", "4e", 0.0912, 0.1329, 0.3861], ["O", "4e", 0.1156, 0.744, 0.4578], ["O", "4e", 0.1493, 0.0759, 0.8592], ["O", "4e", 0.2087, 0.6284, 0.7399], ["O", "4e", 0.2222, 0.1957, 0.1347], ["O", "4e", 0.3144, 0.604, 0.1995], ["O", "4e", 0.3881, 0.2312, 0.4998], ["O", "4e", 0.4016, 0.6264, 0.6279]], "relaxed_in": "r²SCAN+rVV10", "starting_structure": "a calculated one from the Materials Project"}, "ground_state": {"method": "r²SCAN+rVV10", "program": "our DFT code", "energy_above_hull_meV_per_atom": 55, "magnetic_order": "ferromagnetic", "kind_of_order_is_decided_in_this_method": false}, "notes_on_the_results": {"notes": ["The basins leave out 2% of the cell, where the density is under 0.001 electrons per bohr³.", "The remaining notes are on the crystal's structure and ground state.", "The crystal lies 55 meV per atom above another structure of this formula, one from OQMD in space group C2/m.", "The magnetic order is undecided, since the lowest states are too close to rank with confidence.", "The ground state's band edges weren't searched for again with spin–orbit coupling, so its gap with that may be too wide.", "In r²SCAN+rVV10, a gap as narrow as this crystal's is often half the real one, or less."]}, "run_times": {"this_property": ["Our DFT code, r²SCAN+rVV10 single point with Bader charges (44 atoms, 72 k-points, spin-polarised): 74 s on 16 vCPUs (AMD EPYC)."]}}